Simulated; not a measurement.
{"formula": "Ba3P4O13", "space_group": "P1", "property": "band gap", "method": {"name": "HSE06, without phonons or spin–orbit coupling, but for the values that name the coupling", "program": "dft"}, "notes": ["Coordinates of k are in the reciprocal axes of the conventional cell."], "structure": {"cell": {"a": 5.707, "b": 7.271, "c": 8.041, "alpha": 83.44, "beta": 75.96, "gamma": 70.61}, "sites": [["Ba", "1a", 0, 0, 0], ["Ba", "1a", 0.2882, 0.1737, 0.4493], ["Ba", "1a", 0.6488, 0.5931, 0.2227], ["P", "1a", 0.3073, 0.3934, 0.038], ["P", "1a", 0.6312, 0.7955, 0.762], ["P", "1a", 0.6443, 0.3769, 0.6998], ["P", "1a", 0.9709, 0.7796, 0.4226], ["O", "1a", 0.0354, 0.5618, 0.413], ["O", "1a", 0.1009, 0.2981, 0.1056], ["O", "1a", 0.1913, 0.8606, 0.3614], ["O", "1a", 0.2145, 0.6129, 0.0457], ["O", "1a", 0.3893, 0.9093, 0.7082], ["O", "1a", 0.4036, 0.3445, 0.8337], ["O", "1a", 0.5375, 0.2961, 0.1185], ["O", "1a", 0.5802, 0.4002, 0.5276], ["O", "1a", 0.6516, 0.8365, 0.9357], ["O", "1a", 0.6738, 0.5669, 0.7627], ["O", "1a", 0.7497, 0.8933, 0.3371], ["O", "1a", 0.871, 0.8255, 0.6281], ["O", "1a", 0.8818, 0.2176, 0.7213]], "relaxed_in": "r²SCAN", "starting_structure": "a calculated one from the Materials Project"}, "values": {"band_gap_eV": 7.14, "gap_type": "direct", "valence_top_at": "Γ", "conduction_bottom_at": "Γ", "least_direct_gap_eV": 7.14, "band_gap_with_spin_orbit_eV": 7.14}, "ground_state": {"method": "r²SCAN", "program": "dft", "energy_above_hull_meV_per_atom": 2, "band_gap_eV": 6.03, "magnetic_order": "none"}, "notes_on_the_results": {"notes": ["The valence bands are as high at a point near k = (−0.05, 0.27, 0.01), to within 0.01 eV.", "Spin–orbit coupling doesn't change the gap in r²SCAN on this structure, and so is taken not to change HSE06's."], "on_the_method": {"known_error": "In our tests on 19 crystals other than halides to which it gave over 6 eV, HSE06 missed the measured gap, mostly an edge of absorption, by 0.65 eV on average, and was usually too narrow."}}, "run_times": {"this_property": ["HSE06 single point with band energies (20 atoms, 18 k-points, bands at 8 k-points): 27 s on 16 vCPUs (AMD EPYC).", "r²SCAN+SOC single point with band energies (20 atoms, 36 k-points, with a search for the band edges over many further k-points): 72 s on 16 vCPUs (AMD EPYC).", "Together these used 26 vCPU-minutes.", "Of these, the runs added for a study of the band edges with spin–orbit coupling (methods run: r²SCAN+SOC) used 19 vCPU-minutes.", "A calculation may also rest on runs that weren't added for it."]}}